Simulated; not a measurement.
{"formula": "KCeSiS4", "space_group": "P2_1/m", "property": "band gap and magnetic moments under pressure", "method": {"name": "r²SCAN+rVV10, from cells of slightly less and more volume with the shape and atoms relaxed, at 0 K", "program": "dft", "known_error": "In our tests of r²SCAN on nine mostly stiff crystals without moments, the gap's dE/d ln V was on average 1.0 eV from the measured one and its dE/dP 7 meV per GPa, though a soft crystal's error per GPa can be many times that, and those tests say nothing of a magnet's slopes."}, "notes": ["The remaining notes are on the crystal's structure and ground state.", "r²SCAN leaves the 4f electron of trivalent Ce at the Fermi level, which can make an insulator a metal. A partly filled 4f shell has several states in r²SCAN, and a calculation can end in one that is up to 0.1 eV per atom above the lowest.", "r²SCAN+rVV10 can choose the wrong magnetic order, or give one to a crystal that really has none."], "caution": "Some of these results are doubtful; see the notes after them.", "values": {"gap_slope_with_pressure_meV_per_GPa": -19.5, "gap_slope_with_log_volume_eV": 0.55, "least_direct_gap_slope_with_log_volume_eV": 0.56, "log_moment_slope_with_log_volume": 0.04, "hydrostatic_bulk_modulus_GPa": 27.9}, "structure": {"cell": {"a": 6.53, "b": 6.539, "c": 8.581, "beta": 107.59}, "sites": [["K", "2e", 0.2251, 0.25, 0.4336], ["Ce", "2e", 0.2651, 0.25, 0.9468], ["Si", "2e", 0.7112, 0.25, 0.8116], ["S", "2e", 0.8952, 0.25, 0.064], ["S", "2e", 0.9071, 0.25, 0.6575], ["S", "4f", 0.501, 0.0029, 0.2288]], "relaxed_in": "r²SCAN+rVV10", "starting_structure": "a measured one from the Crystallography Open Database"}, "ground_state": {"method": "r²SCAN+rVV10", "program": "dft", "energy_above_hull_meV_per_atom": 0, "band_gap_eV": 0.84, "magnetic_order": "ferromagnetic", "kind_of_order_is_decided_in_this_method": false}, "notes_on_the_results": {"notes": ["With 2% less and more volume (steps of 0.02 in ln V), and the shape and atoms relaxed, in the same magnetic order, the pressure changes by +0.59 and −0.52 GPa, which is a bulk modulus of 27.9 GPa. Each 1% of volume changes a by 0.25%, b by 0.26% and c by 0.42%, and the angles too.", "The r²SCAN+rVV10 gap changes by −11 meV when squeezed and by +11 meV when stretched, so dE/d ln V is 0.55 eV and dE/dP is −19.5 meV per GPa.", "The gap stays direct, so the least direct gap has nearly the same slope.", "The integral of the spin density's size, which is 0.16 μB per atom, changes by −0.08% when squeezed and by +0.08% when stretched, so d ln m/d ln V is 0.04. The net moment doesn't change.", "Its elastic constants didn't settle whether the structure is mechanically stable, and these results are for it with its symmetry kept.", "A slope of under 1 eV in the volume is within the method's error, so even its sign is unsure.", "The remaining notes are on the crystal's structure and ground state.", "The magnetic order is undecided, since the lowest states are too close to rank with confidence.", "Beside the open 4f shell of trivalent Ce, the gap in r²SCAN+rVV10 usually opens at the 4f levels, and one of this size was typically a third of HSE06's in our tests."]}, "run_times": {"this_property": ["r²SCAN+rVV10 relaxation in a fixed cell, 7 runs (14 atoms, 120 k-points, spin-polarised): from 73 s (1 step) to 3.8 min (6 steps) on 16 vCPUs (AMD EPYC), summing to 18 min.", "r²SCAN+rVV10 single point with band energies, 3 runs (14 atoms, 120 k-points, bands at 50 k-points, spin-polarised): 53 to 67 s each on 16 vCPUs (AMD EPYC), summing to 3.0 min.", "Together these used 5.6 vCPU-hours."]}}